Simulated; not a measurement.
{"formula": "C10H8Br2CuI2N2", "space_group": "C2/c", "property": "electric field gradients and quadrupole couplings", "method": {"name": "r²SCAN+rVV10", "program": "dft", "known_error": "In our tests on 74 crystals, none a known magnet or with a U, 83 quadrupole couplings lay typically 10% from the measured ones, but small ones can be far off, and in four salts with nearly degenerate d orbitals Fe's Mössbauer splittings were mostly 1.6 to 3 times too large."}, "notes": ["The gradients are for atoms at rest. Vzz is the tensor's principal value of largest size. A coupling is the size of eQVzz/h, for the isotope's tabulated quadrupole moment Q (Stone, IAEA, INDC(NDS)-0833, 2021). A site's number counts its element's sites in the structure's order.", "Spin–orbit coupling is left out, which can move the gradients at and beside I. In our tests it moved some heavy elements' by next to nothing, and Bi's in Bi₂Se₃ by over half.", "The gradients are those of the magnetic state, whose order, uneven filling of the orbitals or slight distortion can give a site a gradient or an asymmetry that the structure's symmetry forbids. Where it makes a site's atoms differ, the largest is given. An NQR line leaves out the hyperfine field of that order, which would split it.", "Our tests had no ²H, and no ¹⁴N in a molecule. Where water or a CH₃, NH₃ or NH₄ group turns, a measured coupling is an average, and can be far smaller.", "The remaining notes are on the crystal's structure and ground state.", "Without a U, the gap in r²SCAN+rVV10 of a compound with moments on an open d shell can be several times too narrow.", "r²SCAN+rVV10 can choose the wrong magnetic order, or give one to a crystal that really has none."], "caution": "Some of these results are doubtful; see the notes after them.", "structure": {"cell": {"a": 15.289, "b": 7.921, "c": 12.736, "beta": 109.16}, "sites": [["N", "8f", 0.1741, 0.0685, 0.0278], ["H", "8f", 0.0404, 0.3092, 0.5884], ["H", "8f", 0.052, 0.0428, 0.6928], ["H", "8f", 0.116, 0.3287, 0.4405], ["H", "8f", 0.2021, 0.0765, 0.4081], ["Cu", "4c", 0.25, 0.25, 0], ["C", "8f", 0.0784, 0.2037, 0.5706], ["C", "8f", 0.0842, 0.0543, 0.6292], ["C", "8f", 0.1201, 0.2145, 0.4889], ["C", "8f", 0.1328, 0.0797, 0.1049], ["C", "8f", 0.1675, 0.0756, 0.4701], ["I", "8f", 0.1409, 0.3109, 0.1896], ["Br", "8f", 0.1181, 0.354, 0.8499]], "relaxed_in": "r²SCAN+rVV10", "starting_structure": "a measured one from the Crystallography Open Database"}, "values": {"sites": {"N": {"Vzz_1e21_V_per_m2": -5.24, "asymmetry": 0.17, "isotope": "14N", "quadrupole_coupling_size_MHz": 2.59, "highest_NQR_line_MHz": 2.05}, "H1": {"Vzz_1e21_V_per_m2": 2.77, "asymmetry": 0.03, "isotope": "2H", "quadrupole_coupling_size_MHz": 0.192, "highest_NQR_line_MHz": 0.145}, "H2": {"Vzz_1e21_V_per_m2": 2.9, "asymmetry": 0.06, "isotope": "2H", "quadrupole_coupling_size_MHz": 0.201, "highest_NQR_line_MHz": 0.154}, "H3": {"Vzz_1e21_V_per_m2": 2.74, "asymmetry": 0.06, "isotope": "2H", "quadrupole_coupling_size_MHz": 0.189, "highest_NQR_line_MHz": 0.145}, "H4": {"Vzz_1e21_V_per_m2": 2.78, "asymmetry": 0.08, "isotope": "2H", "quadrupole_coupling_size_MHz": 0.192, "highest_NQR_line_MHz": 0.148}, "Cu": {"Vzz_1e21_V_per_m2": -2.42, "asymmetry": 0.38, "Vzz_axis": "at 90° to its shortest bond (to N)", "isotope": "63Cu", "quadrupole_coupling_size_MHz": 12.9, "highest_NQR_line_MHz": 6.6}, "C1": {"Vzz_1e21_V_per_m2": 4.17, "asymmetry": 0.1}, "C2": {"Vzz_1e21_V_per_m2": 2.76, "asymmetry": 0.31}, "C3": {"Vzz_1e21_V_per_m2": 3.21, "asymmetry": 0.14}, "C4": {"Vzz_1e21_V_per_m2": -2.06, "asymmetry": 0.17}, "C5": {"Vzz_1e21_V_per_m2": -2.87, "asymmetry": 0.85}, "I": {"Vzz_1e21_V_per_m2": 114, "asymmetry": 0.05, "isotope": "127I", "quadrupole_coupling_size_MHz": 1892, "highest_NQR_line_MHz": 567}, "Br": {"Vzz_1e21_V_per_m2": 28.0, "asymmetry": 0.05, "isotope": "79Br", "quadrupole_coupling_size_MHz": 209, "highest_NQR_line_MHz": 105}}}, "ground_state": {"method": "r²SCAN+rVV10", "program": "dft", "energy_above_hull_meV_per_atom": 301, "magnetic_order": "antiferromagnetic"}, "notes_on_the_results": {"notes": ["By Löwdin's projections, Cu's d orbitals hold 9.44 electrons, and dxy + dx²−y² − (dxz + dyz)/2 − dz² is −0.46, with z along the axis of Vzz. These counts move charge from anions to cations, so they compare only between sites with like neighbours, and to about 0.03 electron. A positive imbalance makes Vzz more positive, but uneven p orbitals, which aren't counted, often outweigh it.", "Where the asymmetry is near 1, Vzz's sign and axis say little."]}, "run_times": {"this_property": ["r²SCAN+rVV10 single point with electric field gradients (50 atoms, 64 k-points, spin-polarised): 4.1 min on 16 vCPUs (Intel Xeon).", "r²SCAN+rVV10 single point (50 atoms, 64 k-points, spin-polarised): 3.7 min on 16 vCPUs (Intel Xeon).", "Together these used 2.1 vCPU-hours."]}}